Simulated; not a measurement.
{"formula": "Hf2NbSb", "space_group": "P4/mmm", "property": "surface energy and work function", "of": {"face": "(1 0 0)", "terminations": ["2 Hf, with NbSb at 1.82 Å beneath it as cut", "NbSb, with 2 Hf at 1.82 Å beneath it as cut"]}, "method": {"name": "r²SCAN on a slab", "program": "dft", "known_error": "In our r²SCAN tests, work functions were 0.2 eV too low on average and up to 0.7 (37 faces of 16 crystals), and five elements' mean surface energies within 21% of measurement; compounds' are untested."}, "notes": ["The surface stress is rough: in our test on one face of a metal, it went from 0.8 to 1.9 N/m with the mesh and the thickness.", "The cut breaks 17.6 Hf–Nb (2.99 Å), 17.6 Hf–Sb (3.02 Å) and 8.8 Hf–Hf (3.64 Å) bonds per nm², for the two new faces together.", "The slab's two sides differ, so its energy and stress are their means, and any pair of numbers is in the order of the terminations.", "The slab is bare and stoichiometric. A learned potential (PET-OMat) chose its cut and starting positions, from which r²SCAN relaxed it, with its middle held. A reconstruction may have been missed, and no other thickness was tried.", "The values leave out spin–orbit coupling."], "values": {"mean_surface_energy_J_per_m2": 2.03, "work_function_eV": [3.7, 4.13], "mean_tensile_surface_stress_averaged_over_directions_N_per_m": 2.0, "outer_atoms_move_out_from_slab_middle_A": [{"Hf": -0.1}, {"Nb": -0.32, "Sb": 0.11}]}, "structure": {"cell": {"a": 3.636, "c": 6.24}, "sites": [["Hf", "2g", 0, 0, 0.2448], ["Nb", "1c", 0.5, 0.5, 0], ["Sb", "1d", 0.5, 0.5, 0.5]], "relaxed_in": "r²SCAN", "starting_structure": "a calculated one from the Alexandria database", "slab": {"atoms": 16, "thickness_A": 14.5, "surface_cell": {"a": 3.64, "b": 6.24, "gamma": 90.0}}}, "ground_state": {"method": "r²SCAN", "program": "dft", "energy_above_hull_meV_per_atom": 31, "magnetic_order": "none"}, "notes_on_the_results": {"notes": ["Another cut of this face gives 1.92 J/m²."]}, "run_times": {"this_property": ["The learned potential PET-OMat, first guess at the structure, which DFT may not use (4 atoms): 9 s on 4 vCPUs (AMD EPYC).", "The learned potential PET-OMat, screening and relaxations of candidate slabs, 3 runs (at most 112 atoms): from 26 s (1 face) to 2.0 min (14 faces) on 16 vCPUs (AMD EPYC), summing to 2.9 min.", "r²SCAN relaxation in a fixed cell, 5 runs (cell with vacuum): from 66 s (24 atoms, 64 k-points, 5 steps) to 2.1 min (40 atoms, 30 k-points, 5 steps) on 16 vCPUs (Intel Xeon), summing to 7.5 min.", "r²SCAN single point, 6 runs: from 25 s (8 atoms, 1,296 k-points) to 2.2 min (40 atoms, 60 k-points, cell with vacuum) on 16 vCPUs, summing to 6.7 min.", "r²SCAN single point, 4 runs: from 23 s (8 atoms, 11×11×11 k-mesh) to 72 s (8 atoms, 1,260 k-points) on 4 vCPUs (Intel Xeon), summing to 2.8 min.", "Together these used 4.8 vCPU-hours.", "These runs were for 5 cuts of its faces together."]}}